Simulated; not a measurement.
{"formula": "InHfIrO6", "space_group": "P4_2nm", "property": "magnetic ground state among collinear orders", "method": {"name": "r²SCAN", "program": "The DFT code, and the DFT code for spin–orbit coupling, in r²SCAN's locally collinear form", "known_error": "On insulators without a U in our tests, it told rightly whether a magnet has a net moment or is an antiferromagnet in 124 of 135, missed measured ordered moments by 0.4 μB on average, and gave an order to 9 of 22 that really have none. Its competing phases and elements may have used any of our builds. Put on one zero, their energies agreed within 0.13 meV per atom in nine of ten, but about one magnetic run in fifty ended in another state."}, "notes": ["The moments are spins alone, and a site's is that within a sphere whose radius is about 0.4 of its atom's shortest bond. That holds only a third to three quarters of a 4d or 5d ion's spin.", "A label such as O1 counts that element's sites, in the structure's order.", "The values with spin–orbit coupling rest on a further run, with no atom moved and the spins started along c. All the others leave it out.", "The magnetic orders were compared without spin–orbit coupling, which is strong on Ir, and can change which is lowest."], "caution": "Some of these results are doubtful; see the notes after them.", "structure": {"cell": {"a": 4.748, "c": 9.675}, "sites": [["In", "2a", 0, 0, 0], ["Hf", "2a", 0, 0, 0.334], ["Ir", "2a", 0, 0, 0.6665], ["O", "4c", 0.1851, 0.1851, 0.5052], ["O", "4c", 0.1928, 0.1928, 0.8207], ["O", "4c", 0.2137, 0.2137, 0.173]], "relaxed_in": "r²SCAN", "starting_structure": "a calculated one from the Alexandria database"}, "values": {"magnetic_order": "antiferromagnetic", "kind_of_order_is_decided_in_this_method": true, "net_moment_μB_per_formula_unit": 0.0, "site_moments_μB": {"Ir": [0.8, -0.8], "O1": [0.06, -0.06], "O2": [0.04, -0.04], "O3": [0.16, -0.16]}, "with_spin_orbit": {"sizes_of_spin_moments_μB": {"Ir": 0.72, "O": {"from": 0.04, "to": 0.14}}}, "without_it_on_the_same_k_points": {"sizes_of_spin_moments_μB": {"Ir": 0.81, "O": {"from": 0.04, "to": 0.16}}}, "list_of_orders": [{"order": "the ground state's order (spins opposed in all of the Ir–Ir pairs at 4.75 Å and half at 5.89 Å)", "energy_meV_per_magnetic_atom": -23}, {"order": "spins opposed in half of the Ir–Ir pairs at 4.75 Å and half at 5.89 Å", "energy_meV_per_magnetic_atom": -13.8}, {"order": "spins opposed in none of the Ir–Ir pairs at 4.75 Å and all at 5.89 Å", "energy_meV_per_magnetic_atom": -1.1}, {"order": "spins opposed in none of the Ir–Ir pairs at 4.75 Å and half at 5.89 Å", "energy_meV_per_magnetic_atom": -0.4}, {"order": "parallel spins", "energy_meV_per_magnetic_atom": 0}]}, "ground_state": {"method": "r²SCAN", "program": "The DFT code, and the DFT code for spin–orbit coupling, in r²SCAN's locally collinear form", "energy_above_hull_meV_per_atom": 71}, "notes_on_the_results": {"notes": ["By their coarse meshes of k-points, the list's energies can be several meV off.", "Spins are opposed in all of the Ir–Ir pairs at 4.75 Å and in half at 5.89 Å. The spins form (111) layers 1.6 Å apart, two up and two down.", "This is the lowest state found from eight collinear starts. The list's distances and energies, per Ir, are from rougher runs with fewer k-points, on the structure relaxed from parallel spins. With the two compared states relaxed and with the full k-points, this state lies 23 meV per Ir below parallel spins. The list leaves out the state without moments, which lies at +310.", "Without a U, the gap in r²SCAN of a compound with moments on an open d shell can be several times too narrow.", "By the formula's charges, its Ir has four 5d electrons, and in an octahedron spin–orbit coupling usually leaves such an ion with no moment (J = 0). So the real crystal may well have no moments on Ir, and no order of them. In our tests K₂OsBr₆ and Ba₂YIrO₆ kept their moments even with the coupling, though both are really non-magnetic (Warzanowski et al., doi:10.1103/PhysRevB.108.125120, 2023; and Hammerath et al., arXiv:1707.06027, 2017).", "The two runs' gaps are 0.63 eV with the coupling and 0.59 eV without it, and the gap that is given adds that change to the ground state's own.", "With spin–orbit coupling, Ir's spin density can point many ways within each atom, and r²SCAN has no unique form for that. The run with it takes the locally collinear form, which follows the spin's direction at each point. The gap and Ir's spin can depend strongly on that choice, and on the code. The projected form, which is the DFT code's default and takes only the spin along one axis, tends to give narrower gaps, and the multicollinear form wider ones. None is known to be the most accurate.", "The integral of the spin density's size, whatever its direction, is 1.73 μB per formula unit with the coupling and 1.91 without it."]}}